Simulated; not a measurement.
{"formula": "Zn4OF6", "space_group": "P4_2/nmc", "property": "orbital make-up of the electronic states", "method": {"name": "r²SCAN, with Löwdin's projections of the states", "program": "our DFT code", "known_error": "In our tests on 61 crystals, our DFT code and VASP agreed within 0.05 eV on a centre and 1 point on a share nine times in ten, but another choice of orbitals often changes a share by 10 to 60% of itself, and typically moves a centre by 0.1 eV, or by 0.3 for an early metal's d and 0.7 for a metal's p."}, "notes": ["Our DFT code projects the states on free atoms' orbitals, made orthogonal by Löwdin's method, and our own script averages over energy, so counts and shares are approximate.", "A shell's centre is the mean energy of the middle 80% of its filled states, over all its element's atoms, and its marks are the means around their 10% and 90% points. Its count includes its share of the bonds, so a formally empty shell has one too.", "What a shell has below the lowest energy that is counted, as in the 2s bands of N, O and F, is left out, so its count can be short.", "In our tests against measurement (in arXiv:1505.05245 and arXiv:2007.11150), r²SCAN put the d states of Zn and Cd 1.6 to 3.2 eV too high.", "Energies are from the valence-band top, and states are counted down to −12 eV, or −17 for Zn 3d. A shell may have gaps between its marks, so its centre is a mean and needn't be a level. Weight in a distant band can pull a mark far out, and the centre too.", "The shares of the highest filled and the lowest empty state are means over any states that are degenerate with them. Those within 0.3 eV can differ, since a flatter band nearby can outweigh that state.", "The remaining notes are on the crystal's structure and ground state.", "The gap of a halide in r²SCAN is typically 25 to 35% too narrow, by our tests."], "caution": "Some of these results are doubtful; see the notes after them.", "values": {"filled_shells": {"Zn 3d": {"electrons_per_atom": 9.9, "centre_eV": -3.54, "lower_mark_eV": -5.0, "upper_mark_eV": -1.6}, "O 2p": {"electrons_per_atom": 5.4, "centre_eV": -2.27, "lower_mark_eV": -5.2, "upper_mark_eV": -0.2}, "F 2p": {"electrons_per_atom": 5.8, "centre_eV": -3.12, "lower_mark_eV": -5.4, "upper_mark_eV": -1.1}}, "shares_within_0.3_eV_of_the_valence_band_top_percent": {"O 2p": 33, "Zn 3d": 32, "F 2p": 31, "the rest": 4}, "shares_within_0.3_eV_of_the_conduction_band_bottom_percent": {"F 2p": 2, "Zn 3d": 1, "O 2p": 1, "the rest": 96}, "shares_of_the_highest_filled_state_percent": {"F 2p": 35, "Zn 3d": 32, "O 2p": 30, "the rest": 3}, "shares_of_the_lowest_empty_state_percent": {"Zn 3d": 1, "the rest": 98}}, "structure": {"origin_choice": 2, "cell": {"a": 6.864, "c": 5.067}, "sites": [["Zn", "8g", 0.25, 0.5067, 0.0523], ["O", "2a", 0.75, 0.25, 0.75], ["F", "4d", 0.25, 0.25, 0.3989], ["F", "8f", 0.5427, 0.4573, 0.25]], "relaxed_in": "r²SCAN", "starting_structure": "a guess, made by putting other elements into another crystal's structure, and relaxing or resizing it with learned potentials"}, "ground_state": {"method": "r²SCAN", "program": "our DFT code", "energy_above_hull_meV_per_atom": 41, "magnetic_order": "none"}, "notes_on_the_results": {"notes": ["The rest of the states lies in shells that aren't named, such as most elements' outer s, or in no orbital, as between the atoms. At the conduction-band bottom it is so large that the named shells are a poor description. Most metals' empty p shells aren't projected on, so their neighbours' counts and shares take in part of that weight.", "The remaining notes are on the crystal's structure and ground state.", "Learned potentials relaxed some other structures of this formula and put them higher, and DFT didn't calculate them, so one may still be lower."]}, "run_times": {"this_property": ["Our DFT code, r²SCAN single point with density of states (22 atoms, 80 k-points, 704-point k-mesh for the density of states): 18 s on 16 vCPUs (AMD EPYC)."]}}